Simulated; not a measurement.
{"formula": "Al5P3Se3", "space_group": "Pmm2", "property": "effective masses", "method": {"name": "r²SCAN without spin–orbit coupling or phonons, as the bare bands' conductivity masses, averaged over each edge's carriers at 300 K", "program": "The DFT code and BoltzTraP2 26.3.1", "known_error": "In our tests against HSE06 with spin–orbit coupling, r²SCAN's mean masses were 8% off for the electrons of 12 semiconductors and 13% off for the holes of nine, which were mostly too light."}, "notes": ["A carrier's mass is the harmonic mean over directions.", "The distance to the next band is the least at one k-point, among the states within 0.1 eV of the edge.", "Values are capped at 50 mₑ. A heavier mass is only rough, and the interpolation's noise can make it far too light.", "Coordinates of k are in the reciprocal axes of the conventional cell.", "The remaining notes are on the crystal's structure and ground state.", "The gap in r²SCAN is typically 20 to 30% too narrow, by our tests."], "values": {"electron_mass_mₑ": 0.41, "electron_masses_by_direction_mₑ": {"along c": 0.35, "along b": 0.42, "along a": 0.48}, "electron_density_of_states_mass_mₑ": 0.41, "effective_density_of_conduction_states_at_300_K_per_cm3": 6.6e+18, "conduction_bottom_at": "zone-boundary point k = (0.5, 0.5, 0)", "distance_to_the_next_conduction_band_eV": 0.17, "hole_mass_mₑ": 0.95, "hole_masses_by_direction_mₑ": {"along a": 0.36, "along c": 3.1, "along b": "over 50"}, "hole_density_of_states_mass_mₑ": 2.2, "effective_density_of_valence_states_at_300_K_per_cm3": 8.4e+19, "valence_top_at": "Γ", "distance_to_the_next_valence_band_eV": 0.96}, "structure": {"cell": {"a": 3.866, "b": 11.598, "c": 5.53}, "sites": [["Al", "1a", 0, 0, 0], ["Al", "2g", 0, 0.3379, 0.0051], ["Al", "2h", 0.5, 0.1642, 0.4965], ["P", "1c", 0.5, 0, 0.7499], ["P", "2g", 0, 0.1679, 0.2482], ["Se", "1b", 0, 0.5, 0.2512], ["Se", "2h", 0.5, 0.3387, 0.7344]], "relaxed_in": "r²SCAN", "starting_structure": "a calculated one, made by putting other elements into a structure from the Materials Project or the Crystallography Open Database and relaxing it with the learned potential PET-OMat"}, "ground_state": {"method": "r²SCAN", "program": "dft", "energy_above_hull_meV_per_atom": 5, "magnetic_order": "none"}, "notes_on_the_results": {"notes": ["Holes, whose edge lies at Γ: 0.36 mₑ along a, 3.08 along c and 590 along b, with a harmonic mean of 0.95. Their density-of-states mass, with all bands and valleys, is 2.23 mₑ. At the edge's own wavevector, the next band lies 1.05 eV lower. Among the states within 0.1 eV of the edge, that vertical distance falls to about 0.96 eV."]}, "run_times": {"this_property": ["r²SCAN single point with band energies (11 atoms, 32 k-points, bands at 50 k-points): 16 s on 4 vCPUs (AMD EPYC).", "r²SCAN single point with band energies, 5 runs (11 atoms, 32 k-points): from 13 s (bands at 252 k-points) to 19 s (bands at 320 k-points) on 16 vCPUs (AMD EPYC), summing to 86 s.", "BoltzTraP2, band interpolation and Boltzmann transport (11 atoms, 3 bands, 689 irreducible k-points): 14 s on 4 vCPUs (AMD EPYC).", "Together these used 25 vCPU-minutes."]}}